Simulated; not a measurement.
{"formula": "CePdZn", "space_group": "P-62m", "property": "plasma frequency and Fermi velocity", "method": {"name": "r²SCAN", "program": "The DFT code and BoltzTraP2 26.3.1", "known_error": "In our tests on 28 metals, its plasma frequencies missed the measured ones by 13% in the median and were mostly too high, most of all in the magnets Fe and FeSn, at 1.7 and 2.6 times the measured."}, "notes": ["BoltzTraP2 interpolated the bands from 3004 irreducible k-points. The sums over the Fermi surface are at 300 K, without spin–orbit coupling, averaged over magnetic domains. The plasma frequency is Drude's, unscreened. All electrons are taken to have one mean free path λ, which isn't calculated. Correlations that make electrons heavier are left out.", "These are the figures of the magnetic order that is given, and can change much with that order.", "Where Ce's 4f states lie at the Fermi level, their correlation can make the real velocity and plasma frequency far lower.", "The remaining notes are on the crystal's structure and ground state.", "A real form can lie above another if it is made at high pressure or temperature. DFT can also misrank two forms, as r²SCAN puts rutile above anatase, and hcp Co above bcc.", "r²SCAN leaves the 4f electron of trivalent Ce at the Fermi level, which can make an insulator a metal. A partly filled 4f shell has several states in r²SCAN, and a calculation can end in one that is up to 0.1 eV per atom above the lowest.", "r²SCAN can give a metal moments that are too large, or that the real one lacks, and can choose the wrong order."], "caution": "The crystal's structure or ground state is in some doubt; see the notes after the results.", "structure": {"cell": {"a": 7.375, "c": 4.006}, "sites": [["Ce", "3f", 0.4124, 0, 0], ["Pd", "1a", 0, 0, 0], ["Pd", "2d", "1/3", "2/3", 0.5], ["Zn", "3g", 0.7641, 0, 0.5]], "relaxed_in": "r²SCAN", "starting_structure": "a calculated one from the Materials Project"}, "values": {"plasma_frequency_eV": 2.55, "rms_fermi_velocity_1e5_m_per_s": 2.29, "resistivity_times_mean_free_path_1e-16_ohm_m2": 19.8, "lowest_plasma_frequency_eV": 2.12, "highest_plasma_frequency_eV": 3.24, "resistivity_times_mean_free_path_along_best_axis_1e-16_ohm_m2": 12.0, "resistivity_times_mean_free_path_along_worst_axis_1e-16_ohm_m2": 29.4}, "ground_state": {"method": "r²SCAN", "program": "dft", "energy_above_hull_meV_per_atom": 14, "magnetic_order": "antiferromagnetic", "kind_of_order_is_decided_in_this_method": false}, "notes_on_the_results": {"notes": ["The plasma frequency is 2.12 eV in the ab plane and 3.24 along c, with a root mean square of 2.55. On their own k-mesh, these sums have 0.99 states per eV and atom at the Fermi level.", "The resistivity times λ is 29.4 × 10⁻¹⁶ Ω m² in the ab plane and 12.0 along c, with a harmonic mean of 19.8.", "The remaining notes are on the crystal's structure and ground state.", "The crystal lies 14 meV per atom above another structure of this formula, one from the Materials Project in space group Pnma.", "The magnetic order is undecided, since the lowest states are too close to rank with confidence."]}, "run_times": {"this_property": ["r²SCAN single point with band energies, 19 runs (18 atoms, 224 k-points, spin-polarised): from 31 min (bands at 64 k-points) to 72 min (bands at 376 k-points) on 16 vCPUs (AMD EPYC), summing to 17 h.", "BoltzTraP2, band interpolation and Boltzmann transport, 5 runs (18 atoms, 32 bands): from 7 s (64 irreducible k-points) to 88 s (3,004 irreducible k-points) on 4 vCPUs (AMD EPYC), summing to 2.1 min.", "Together these used 268 vCPU-hours."]}}